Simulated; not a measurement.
{"formula": "KMo2SbO8", "space_group": "P-1", "property": "electric field gradients and quadrupole couplings", "method": {"name": "r²SCAN", "program": "dft", "known_error": "In our tests on 74 crystals, 83 quadrupole couplings of various elements lay typically 10% from the measured ones, and within 25% four times in five, though small ones can be far off."}, "notes": ["The gradients are for atoms at rest. Vzz is the tensor's principal value of largest size. A coupling is the size of eQVzz/h, for the isotope's tabulated quadrupole moment Q (Stone, IAEA, INDC(NDS)-0833, 2021). A site's number counts its element's sites in the structure's order.", "Spin–orbit coupling is left out, which can move the gradients at and beside Sb. In our tests it moved some heavy elements' by next to nothing, and Bi's in Bi₂Se₃ by over half.", "The remaining notes are on the crystal's structure and ground state.", "The gap in r²SCAN is typically 20 to 30% too narrow, by our tests."], "structure": {"cell": {"a": 4.989, "b": 7.675, "c": 10.357, "alpha": 91.66, "beta": 100.3, "gamma": 106.81}, "sites": [["K", "2i", 0.0694, 0.4634, 0.1927], ["Mo", "2i", 0.1467, 0.2558, 0.5729], ["Mo", "2i", 0.2894, 0.1366, 0.9642], ["Sb", "2i", 0.4372, 0.0218, 0.3015], ["O", "2i", 0.0066, 0.3043, 0.4187], ["O", "2i", 0.1223, 0.0197, 0.1135], ["O", "2i", 0.1335, 0.7957, 0.3255], ["O", "2i", 0.2316, 0.3447, 0.9754], ["O", "2i", 0.3055, 0.0748, 0.5411], ["O", "2i", 0.3703, 0.8348, 0.9368], ["O", "2i", 0.3864, 0.1313, 0.7971], ["O", "2i", 0.3985, 0.4517, 0.6475]], "relaxed_in": "r²SCAN", "starting_structure": "a calculated one from the Materials Project"}, "values": {"sites": {"K": {"Vzz_1e21_V_per_m2": -1.57, "asymmetry": 0.41, "isotope": "39K", "quadrupole_coupling_size_MHz": 2.29, "highest_NQR_line_MHz": 1.18}, "Mo1": {"Vzz_1e21_V_per_m2": -5.15, "asymmetry": 0.51, "isotope": "95Mo", "quadrupole_coupling_size_MHz": 2.74, "highest_NQR_line_MHz": 0.785}, "Mo2": {"Vzz_1e21_V_per_m2": 11.7, "asymmetry": 0.52, "isotope": "95Mo", "quadrupole_coupling_size_MHz": 6.22, "highest_NQR_line_MHz": 1.78}, "Sb": {"Vzz_1e21_V_per_m2": -31.6, "asymmetry": 0.19, "Vzz_axis": "at 45° to its shortest bond (to O)", "isotope": "121Sb", "quadrupole_coupling_size_MHz": 415, "highest_NQR_line_MHz": 124}, "O1": {"Vzz_1e21_V_per_m2": -2.79, "asymmetry": 0.41, "isotope": "17O", "quadrupole_coupling_size_MHz": 1.72, "highest_NQR_line_MHz": 0.501}, "O2": {"Vzz_1e21_V_per_m2": -5.26, "asymmetry": 0.42, "isotope": "17O", "quadrupole_coupling_size_MHz": 3.26, "highest_NQR_line_MHz": 0.946}, "O3": {"Vzz_1e21_V_per_m2": 8.01, "asymmetry": 0.54, "isotope": "17O", "quadrupole_coupling_size_MHz": 4.96, "highest_NQR_line_MHz": 1.41}, "O4": {"Vzz_1e21_V_per_m2": 1.74, "asymmetry": 0.49, "isotope": "17O", "quadrupole_coupling_size_MHz": 1.08, "highest_NQR_line_MHz": 0.309}, "O5": {"Vzz_1e21_V_per_m2": 4.53, "asymmetry": 0.48, "isotope": "17O", "quadrupole_coupling_size_MHz": 2.8, "highest_NQR_line_MHz": 0.807}, "O6": {"Vzz_1e21_V_per_m2": 3.37, "asymmetry": 0.54, "isotope": "17O", "quadrupole_coupling_size_MHz": 2.09, "highest_NQR_line_MHz": 0.596}, "O7": {"Vzz_1e21_V_per_m2": 6.54, "asymmetry": 0.25, "isotope": "17O", "quadrupole_coupling_size_MHz": 4.05, "highest_NQR_line_MHz": 1.2}, "O8": {"Vzz_1e21_V_per_m2": -2.61, "asymmetry": 0.44, "isotope": "17O", "quadrupole_coupling_size_MHz": 1.62, "highest_NQR_line_MHz": 0.469}}}, "ground_state": {"method": "r²SCAN", "program": "dft", "energy_above_hull_meV_per_atom": 0, "magnetic_order": "none"}, "notes_on_the_results": {"notes": ["By Löwdin's projections, Sb's p orbital along the axis of Vzz holds 0.75 electrons, and the two across it 0.50 each on average. These counts move charge from anions to cations, so they compare only between sites with like neighbours, and to about 0.03 electron. In our tests such counts followed large changes of a gradient, but not always those of about 10%."]}, "run_times": {"this_property": ["r²SCAN single point with electric field gradients (24 atoms, 112 k-points): 17 s on 16 vCPUs (AMD EPYC).", "r²SCAN single point (24 atoms, 112 k-points): 26 s on 16 vCPUs (AMD EPYC).", "Together these used 11 vCPU-minutes."]}}